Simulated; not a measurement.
{"formula": "MgRh2SnO6", "space_group": "R3", "property": "surface energy and band edges", "of": {"face": "(1 0 -1 1)", "terminations": ["half a plane of O, with Sn at 0.43 Å, O at 0.83 Å and O at 1.26 Å beneath it as cut", "half a plane of O, with Rh at 0.43 Å, O at 0.89 Å, O at 1.30 Å and Mg at 1.71 Å beneath it as cut"]}, "method": {"name": "r²SCAN on a slab", "program": "dft"}, "notes": ["The cut leaves half of one plane on each side, and a face that ends in a whole plane can have very different values.", "The slab's two sides differ, so its energy and stress are their means, and any pair of numbers is in the order of the terminations.", "The slab is bare and stoichiometric. A learned potential (PET-OMat) chose its cut.", "The values leave out spin–orbit coupling.", "The remaining notes are on the crystal's structure and ground state.", "In our tests on compounds of Rh, Ir, Pd, Pt or Au with oxygen or a halogen, the gap in r²SCAN was typically 30 to 50% narrower than HSE06's, which may itself be too wide."], "caution": "Some of these results are doubtful; see the notes after them.", "values": {"mean_surface_energy_J_per_m2": null, "ionisation_energy_eV": null, "electron_affinity_eV": null}, "structure": {"cell": {"a": 5.208, "c": 13.91}, "sites": [["Mg", "3a", 0, 0, 0], ["Rh", "3a", 0, 0, 0.2031], ["Rh", "3a", 0, 0, 0.7028], ["Sn", "3a", 0, 0, 0.5009], ["O", "9b", 0.0363, 0.6701, 0.2721], ["O", "9b", 0.0356, 0.3656, 0.7731]], "relaxed_in": "r²SCAN", "starting_structure": "a calculated one from the Alexandria database", "slab": {"atoms": 100, "thickness_A": 21.5, "surface_cell": {"a": 5.53, "b": 9.21, "gamma": 93.8}}}, "ground_state": {"method": "r²SCAN", "program": "dft", "energy_above_hull_meV_per_atom": 19, "magnetic_order": "none"}, "notes_on_the_results": {"notes": ["As cut, the slab has an electric field inside, from a polar cut or from charge that passes between its sides, and it wasn't relaxed. Another termination of this face needn't have one. Such a field tilts a slab's levels, and makes its energy depend on its thickness. So its figures are unreliable, and none is given as a value.", "The cut breaks 11.8 Rh–O (2.06 Å), 9.8 Sn–O (2.03 to 2.13 Å) and 2.0 Mg–O (2.03 Å) bonds per nm², for the two new faces together."], "on_the_method": {"known_error": "None applies, since it gives no value."}}, "run_times": {"this_property": ["The learned potential PET-OMat, first guess at the structure, which DFT may not use (10 atoms): 4 s on 4 vCPUs (AMD EPYC).", "The learned potential PET-OMat, screening and relaxations of candidate slabs, 3 runs (at most 128 atoms): from 1.8 min (1 face) to 8.8 min (14 faces) on 16 vCPUs, summing to 12 min.", "r²SCAN single point, 26 runs: from 15 s (20 atoms, 72 k-points) to 15 min (100 atoms, 66 k-points, cell with vacuum) on 16 vCPUs (Intel Xeon), summing to 74 min.", "r²SCAN single point, 5 runs: from 16 s (10 atoms, 112 k-points) to 54 s (20 atoms, 72 k-points) on 4 vCPUs (Intel Xeon), summing to 2.5 min.", "r²SCAN relaxation in a fixed cell, 9 runs (cell with vacuum): from 14 s (30 atoms, 16 k-points, 7 steps) to 11 min (100 atoms, 28 k-points, 8 steps) on 16 vCPUs (Intel Xeon), summing to 22 min.", "r²SCAN single point with band energies (50 atoms, 110 k-points, bands at 38 k-points, cell with vacuum): 5.4 min on 16 vCPUs (Intel Xeon).", "r²SCAN single point with band energies, 2 runs (10 atoms, bands at 1 k-point): 9 s (98 k-points) and 9 s (4×4×4 k-mesh) on 4 vCPUs (Intel Xeon).", "HSE06 single point with band energies (10 atoms, 98 k-points, bands at 4 k-points): 24 s on 16 vCPUs (Intel Xeon).", "HSE06 single point, 3 runs (cell with vacuum): from 1.9 min (30 atoms, 16 k-points) to 7.8 min (60 atoms, 12 k-points) on 16 vCPUs (Intel Xeon), summing to 12 min.", "Together these used 34 vCPU-hours.", "These runs were for 6 cuts of its faces together."]}}